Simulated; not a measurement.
{"formula": "LaSiBO5", "space_group": "P3_121", "property": "dielectric response", "method": {"name": "r²SCAN perturbation theory, at 0 K", "program": "dft", "known_error": "In our tests against measurements, in r²SCAN, electronic permittivities of main-group and closed-shell compounds were typically 4% too high (65 crystals)."}, "notes": ["The indices and the reflectance, at normal incidence, hold well below the gap and above the vibrations, and the polarisability is by Clausius and Mossotti's relation. A single permittivity is a mean over directions, and the single index and the reflectance follow from the mean electronic permittivity. The principal indices are listed lowest first, and the birefringence is their spread.", "Tensors have x along a and y in the plane of a and b, and a Born tensor is that of the atom at its site's listed position, with a row for each direction of the field. An element's sites are numbered in the structure's order.", "The listed frequencies are harmonic, at Γ and transverse, with each degenerate set given once, and a negative one is imaginary. Stability away from Γ wasn't calculated.", "The remaining notes are on the crystal's structure and ground state.", "The gap in r²SCAN is typically 20 to 30% too narrow, by our tests."], "caution": "Some of these results are doubtful; see the notes after them.", "structure": {"cell": {"a": 6.839, "c": 6.797}, "sites": [["La", "3a", 0.3981, 0, "1/3"], ["Si", "3b", 0.4165, 0, "5/6"], ["B", "3a", 0.8917, 0, "1/3"], ["O", "3b", 0.9607, 0, "5/6"], ["O", "6c", 0.1371, 0.6042, 0.3308], ["O", "6c", 0.1526, 0.3434, 0.0289]], "relaxed_in": "r²SCAN", "starting_structure": "a measured one from the Crystallography Open Database"}, "values": {"static_permittivity": null, "electronic_permittivity": 3.29, "ionic_permittivity": null, "refractive_index": 1.81, "principal_refractive_indices": [1.811, 1.811, 1.82], "birefringence": 0.009, "reflectance_below_the_gap": 0.084, "electronic_polarisability_Å3_per_formula_unit": 9.48, "static_permittivity_tensor": null, "electronic_permittivity_tensor": [[3.28, 0, 0], [0, 3.28, 0], [0, 0, 3.31]], "born_charges_e": [{"site": "La", "mean": 4.17, "tensor": [[3.92, 0, 0], [0, 4.64, 0.19], [0, 0.15, 3.96]]}, {"site": "Si", "mean": 3.27, "tensor": [[3.27, 0, 0], [0, 2.94, -0.24], [0, -0.14, 3.6]]}, {"site": "B", "mean": 2.51, "tensor": [[2.53, 0, 0], [0, 2.49, -0.21], [0, -0.06, 2.53]]}, {"site": "O1", "mean": -1.88, "tensor": [[-1.43, 0, 0], [0, -1.88, -0.47], [0, -0.45, -2.34]]}, {"site": "O2", "mean": -2.07, "tensor": [[-1.28, -0.33, -0.1], [-0.32, -2.77, -0.2], [-0.09, -0.18, -2.17]]}, {"site": "O3", "mean": -1.96, "tensor": [[-2.1, 0.38, 0.33], [0.34, -2.09, -0.18], [0.3, -0.19, -1.7]]}], "infrared_active_frequencies_cm-1": [-11, 98, 102, 117, 120, 142, 168, 177, 200, 204, 247, 272, 315, 353, 358, 399, 437, 481, 487, 523, 527, 559, 605, 630, 743, 831, 831, 881, 883, 935, 953, 986, 1006, 1016, 1025, 1131], "permittivity_that_each_adds": null, "other_optical_frequencies_cm-1": [100, 244, 293, 342, 399, 467, 644, 908, 965, 1043], "highest_polar_longitudinal_frequency_cm-1": 1132}, "ground_state": {"method": "r²SCAN", "program": "dft", "energy_above_hull_meV_per_atom": 0, "magnetic_order": "none"}, "notes_on_the_results": {"notes": ["The static permittivity is too unsure to count as a result. A polar vibration, at 11i cm⁻¹, is too near zero to tell whether the crystal would distort, since for such a vibration a real frequency under 32 cm⁻¹ can't be told from an imaginary one. From the electrons and the real vibrations alone, the static permittivity would be 11.5 in the plane of a and b and 12.3 along c, with a mean of 11.8.", "The lowest optical vibration's kinetic energy is 93% O, and the highest one's 53% O and 41% B.", "By site, the lowest vibration's kinetic energy is 80% O1.", "The remaining notes are on the crystal's structure and ground state.", "The crystal's relaxation began in space group P3_1 with 24 atoms in the primitive cell, and ended within 0.03 Å of the higher symmetry of space group P3_121."]}, "run_times": {"this_property": ["r²SCAN DFPT Γ-point phonons, permittivity and Born charges with their ground state (24 atoms, 4×4×4 k-mesh): 20 min on 16 vCPUs (Intel Xeon)."]}}